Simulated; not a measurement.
{"property": "migration barrier of a dopant or an impurity", "host": "ZrO2", "host_structure": "monoclinic", "guest": "Mo", "defect": "interstitial Mo", "charge": 2, "unpaired_electrons": 2, "choice_of_charge": "A rough first look in r²SCAN tried the charges +6, +5, +4, +3 and +2. This one was taken as the lowest of those over part of the gap. It needn't be the stable one at a given Fermi level.", "definition": "The highest point of the lowest path that was found on which the guest can travel without end in at least one direction, counted from the defect's lowest form (a form is a relaxed local minimum), at a fixed charge and spin. As for diffusion in equilibrium, the path needn't pass through that form, though a guest that starts there has to get out of it first. The guest may take a host atom's site while that atom stays beside it (within 3.3 Å for the lowest form, unless the path has a lower one, and about 4.7 Å on the way, or 0.3 Å more in the larger cell). It leaves out the energy to form the defect, and any trapping at others.", "method": "Plane-wave PAW DFT in our DFT code, on the host's r²SCAN lattice, with the supercell fixed and all atoms free. Forms were relaxed from many starts and joined by climbing-image elastic bands, in r²SCAN at 420 eV, in 96 sites with one mean-value k-point. The search then went on from its low forms and hops in 240 sites with the Γ point. In all it took 487 relaxations and 366 bands in r²SCAN. r²SCAN's barrier is from single points on the deciding structures, at 520 eV with one mean-value k-point. HSE06's adds to each of those the change from r²SCAN to HSE06 in the 96-site cell, where both relaxed the forms and the bands. HSE06 had no search of its own. The number of unpaired electrons was held, and a path on which it changes could be lower. A charged cell has a uniform background, and no correction, which would nearly cancel in a barrier. There is no zero-point, thermal, spin–orbit or added dispersion term.", "known_errors": "Against measured barriers of interstitials, r²SCAN missed 13 in covalent semiconductors, mostly silicon, by 0.11 eV on average (at worst 0.75 too low); 5 of H, Li and He in TiO₂, SnO₂ and In₂O₃ by 0.42 eV on average (at worst 1.15 too low); and 10 loosely measured ones, most in nitrides, by 0.43 eV on average (at worst 1.15 too low). HSE06 did about as well. None was of a halogen or in HfO₂, ZrO₂ or Al₂O₃, and a measured barrier can include trapping or be along a harder direction. The search can miss a lower form or path. A second one, with other random starts and twice the effort, moved 3 of 97 barriers by over 0.1 eV. VASP, on the same structures, came within 0.02 eV of 18 r²SCAN barriers of closed-shell defects in hosts with a gap, on average, and 0.11 at worst.", "doubts": ["Some of these results are doubtful; see the notes after them."], "migration_barrier_eV": {"r2SCAN": 2.56, "HSE06": 2.49}, "r2SCAN_barrier_is_for_travel": "along [1 0 1]", "directions": {"about": "These are r²SCAN's as relaxed, and those by extent count from form A. Directions and planes are in the conventional cell, and stand for their equivalents, which together may span more dimensions than one path does. All but the lowest had a lighter search, and so are upper bounds.", "r2SCAN_barriers_by_extent_of_travel_eV": {"along [1 0 1]": 2.57, "in all three dimensions": 2.75}}, "path": {"about": "Structures and energies here are r²SCAN's as relaxed, before the final single points, and energies count from form A. A letter stands for all of a form's copies by symmetry, and a hop may be taken either way. Up to five of the lowest forms are listed, with those on the path. Other atoms than those named may lie well off their sites.", "forms": {"A": {"r2SCAN_energy_eV": 0.0, "is": "Mo between the sites. Nearest to the guest are 4 O at 2.05 to 2.08 Å and 2 O at 2.37 to 2.38 Å."}, "B": {"r2SCAN_energy_eV": 0.38, "is": "Mo between the sites. Nearest to the guest are 6 O at 2.06 to 2.23 Å and 1 Zr at 2.57 Å."}, "C": {"r2SCAN_energy_eV": 0.42, "is": "Mo between the sites. Nearest to the guest are 6 O at 2.04 to 2.23 Å."}, "D": {"r2SCAN_energy_eV": 1.37, "is": "Mo 0.6 Å from a site of Zr, with a displaced Zr atom 2.5 Å from it. Nearest to the guest are 5 O at 1.99 to 2.29 Å and 1 Zr at 2.48 Å."}, "E": {"r2SCAN_energy_eV": 1.92, "is": "Mo between the sites. Nearest to the guest are 6 O at 2.05 to 2.25 Å."}, "F": {"r2SCAN_energy_eV": 1.95, "is": "Mo between the sites, with a displaced Zr atom 2.6 Å from it. Nearest to the guest are 2 O at 1.99 to 2.00 Å and 4 O at 2.20 to 2.30 Å."}, "G": {"r2SCAN_energy_eV": 2.2, "is": "Mo between the sites. Nearest to the guest are 6 O at 2.05 to 2.22 Å."}, "H": {"r2SCAN_energy_eV": 2.23, "is": "Mo between the sites. Nearest to the guest are 6 O at 1.97 to 2.29 Å."}}, "hops": [{"hop": 1, "between": ["B", "A"], "largest_moves": "Mo by 1.1 Å", "r2SCAN_energies_along_it_eV": [0.38, 0.55, 0.45, 0.31, 0.0]}, {"hop": 2, "between": ["B", "H"], "largest_moves": "Zr by 1.4 Å and Mo by 1.1 Å", "r2SCAN_energies_along_it_eV": [0.38, 0.97, 1.9, 2.13, 2.57, 2.23]}, {"hop": 3, "between": ["H", "D"], "largest_moves": "Mo by 1.5 Å", "r2SCAN_energies_along_it_eV": [2.23, 2.4, 1.98, 1.6, 1.37]}, {"hop": 4, "between": ["F", "D"], "largest_moves": "Mo by 1.0 Å", "r2SCAN_energies_along_it_eV": [1.95, 2.21, 1.89, 1.48, 1.37]}, {"hop": 5, "between": ["F", "G"], "largest_moves": "Mo by 1.1 Å", "r2SCAN_energies_along_it_eV": [1.95, 2.28, 2.57, 2.38, 2.2], "is_the_highest": true, "its_moments_or_occupations_change_on_the_way": true}, {"hop": 6, "between": ["G", "E"], "largest_moves": "Mo by 0.5 Å", "r2SCAN_energies_along_it_eV": [2.2, 2.27, 2.15, 1.97, 1.92]}, {"hop": 7, "between": ["E", "B"], "largest_moves": "Zr by 1.4 Å", "r2SCAN_energies_along_it_eV": [1.92, 2.05, 1.67, 1.09, 0.52, 0.38]}], "a_sequence_of_hops_that_repeats": [1, 2, 3, 4, 5, 6, 7, 1], "at_the_highest_saddle": "Nearest to the guest are 5 O at 1.98 to 2.15 Å."}, "other_spins_with_energies_over_this_lowest_form": [{"unpaired_electrons": 0, "is_a_closed_shell": true, "lowest_form_eV": {"r2SCAN": 0.03, "HSE06": -0.13}, "top_of_its_path_eV": {"r2SCAN": 3.24, "HSE06": 3.21}}, {"unpaired_electrons": 4, "lowest_form_eV": {"r2SCAN_in_the_smaller_cell": 0.82}, "top_of_its_path_eV": {"r2SCAN_in_the_smaller_cell": 3.46}}], "r2SCAN_as_relaxed_by_sites_in_the_supercell_eV": {"96": 2.64, "240": 2.57, "96, for the larger cell's form and saddle": 2.56}, "structures": {"about": "The cells are the host's r²SCAN ones. The atoms are those within 4.5 Å of the guest, in Å from it, as r²SCAN relaxed them. The saddle needn't lie beside the lowest form.", "space_group": "P2_1/c (14)", "conventional_cell_ang": [[5.154, 0.0, 0.0], [0.0, 5.226, 0.0], [-0.872, 0.0, 5.259]], "supercell_ang": [[-3.41, 10.451, -10.518], [3.41, 10.451, 10.518], [14.59, 0.0, 5.259]], "lowest_form": ["Mo 0.00 0.00 0.00", "O 0.02 -0.89 1.85", "O -0.02 0.89 -1.85", "O 0.56 -1.79 -0.90", "O -0.56 1.79 0.90", "O 2.07 1.15 -0.08", "O -2.08 -1.15 0.08", "Zr 1.89 -0.25 -1.75", "Zr -1.89 0.25 1.75", "Zr -1.32 2.50 -1.10", "Zr 1.32 -2.50 1.10", "O 2.87 -1.30 0.07", "O -2.87 1.30 -0.07", "Zr 1.25 2.87 1.14", "Zr -1.25 -2.87 -1.14", "O 1.87 1.34 2.54", "O -1.87 -1.34 -2.54", "O 0.45 3.48 -0.80", "O -0.45 -3.48 0.80", "O -0.98 0.86 3.52", "O 0.97 -0.86 -3.52", "Zr 3.45 0.18 1.54", "Zr -3.45 -0.18 -1.54", "O 2.36 -1.36 2.73", "O -2.37 1.36 -2.73", "Zr -0.81 0.22 -3.77", "Zr 0.81 -0.22 3.78", "O 2.82 1.35 -2.77", "O -2.82 -1.35 2.77", "O 3.37 -1.42 -2.61", "O -3.37 1.42 2.61"], "highest_saddle": ["Mo 0.00 0.00 0.00", "O 0.33 1.44 -1.33", "O -0.45 1.18 1.55", "O -0.34 -1.45 -1.45", "O 1.80 -0.97 -0.42", "O -0.86 -1.44 1.35", "Zr -2.52 -0.17 0.99", "Zr 0.72 -2.67 0.29", "Zr 1.19 -0.33 -2.56", "O 2.36 1.60 0.55", "Zr 0.71 2.88 0.24", "Zr 0.34 -0.37 3.02", "O 1.45 -1.90 2.22", "O -2.28 0.78 -2.23", "O -2.73 1.77 0.53", "O -3.42 -1.04 -0.49", "Zr 3.63 0.13 -0.16", "O 2.92 0.69 -2.13", "Zr -1.14 2.27 -2.81", "O 1.99 0.79 3.21", "Zr -1.98 2.46 2.51", "O 0.46 1.14 -3.88", "O -0.48 3.83 -1.37", "O 0.01 -4.03 -1.15", "O -0.91 3.89 1.28", "Zr -1.11 -2.93 -2.81", "O 1.45 3.43 2.16", "O 0.00 -1.39 -4.08", "O -3.07 0.66 2.96", "O 2.33 -1.87 -3.12", "O -1.31 -1.49 3.91", "O -0.41 -4.11 1.49", "O 2.47 -3.59 0.53", "Zr -1.96 -3.04 2.51", "O -0.87 1.26 4.12", "O -3.60 -1.72 2.06"]}, "notes_on_the_results": {"doubts": ["In HSE06 the form with 0 unpaired electrons is 0.13 eV lower, and its own barrier is 3.35 eV."]}, "warnings_in_any_run_including_those_set_aside": {"cutoff_below_recommended": "The cutoff of 420 eV is below the recommended 500 eV.", "changed_orbitals": "An atom's p, d or f electrons moved to other orbitals or atoms between two SCF runs.", "changed_spin": "The magnetic moment of an atom or the cell changed by 0.4 Bohr magnetons between two SCF runs.", "neb_electronic_states": "The barrier may be based on energies from two different electronic states.", "neb_end_point": "The last end point is at least 2.790 eV higher than another geometry on the same side of the energy maximum, so the barrier from this end point is underestimated.", "barrier_in_doubt": "The path is highest at an end point, so it has no barrier, to the accuracy of force_tolerance.", "lost_moment": "An atom or the cell lost its initial magnetic moment."}, "run_times": ["a first look at one charge, with several r²SCAN relaxations side by side, in our DFT code (97 atoms): 488 s on 16 vCPUs (AMD EPYC).", "a stretch of the search, which is many r²SCAN relaxations and elastic bands, in our DFT code, 21 runs (97 to 241 atoms): 280 to 6,701 s each on 16 vCPUs (AMD EPYC).", "r²SCAN single point, in our DFT code, 12 runs (97 atoms): 11 to 37 s each on 16 vCPUs (AMD EPYC).", "r²SCAN single point, at the higher cutoff and on the finer mesh, in our DFT code, 11 runs (241 atoms): 74 to 187 s each on 16 vCPUs (AMD EPYC).", "relaxations in r²SCAN and then in HSE06, in our DFT code, 3 runs (97 atoms): 99 to 257 s each on 16 vCPUs (AMD EPYC).", "elastic bands in r²SCAN and then in HSE06, with their ends' relaxations, in our DFT code, 8 runs (97 atoms): 845 to 2,177 s each on 16 vCPUs (AMD EPYC).", "HSE06 single point, in our DFT code, 2 runs (97 atoms): 142 to 209 s each on 16 vCPUs (AMD EPYC).", "r²SCAN single points that test a closed shell against spin-polarised states, in our DFT code (241 atoms): 310 s on 16 vCPUs (AMD EPYC).", "r²SCAN and HSE06 single points that test a closed shell against spin-polarised states, in our DFT code, 2 runs (97 atoms): 537 to 605 s each on 16 vCPUs (AMD EPYC)."]}